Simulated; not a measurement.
{"formula": "Cu3VS4", "space_group": "P-43m", "property": "point defect", "of": {"defect": "Mg on Cu's site"}, "method": {"name": "r²SCAN supercell at one k-point, searched from several starting structures in PBEsol, corrected for its size, and set against HSE06's band edges", "program": "VASP 6.6.1, with our DFT code for the band edges and the permittivity, and pydefect 0.10.1 for the correction", "known_error": "Twenty donors' levels were 0.15 eV from measured ones on average, but the seven deeper than 0.1 eV were 0.4 off and the worst 1.4; formation energies were 0.5 eV off for Schottky and Frenkel pairs, nearly all in halides, and a like calculation of neutral oxygen vacancies was 0.8 eV off."}, "notes": ["Charges from +1 to −1 were calculated, in a supercell of 64 atoms whose images lie 10.8 Å apart. There, at one mean-value k-point, away from Γ, VASP relaxed nine defect structures with PBEsol, and then, with r²SCAN, the best at each charge that the defect held. A relaxation stops, often at its first step in the second functional, once it is predicted to gain under 4 meV more in the first or 8 meV in the second, and that gain is counted. One that runs out of steps may have up to 50 meV left. The size correction (after Kumagai and Oba) uses a static permittivity of 7.2.", "Each charge's spin was chosen in PBEsol, at a k-point that splits degenerate levels, so a higher one may be the true one. Only the nearest neighbours are listed, so longer bonds may be left out.", "The remaining notes are on the crystal's structure and ground state.", "r²SCAN puts Cu's and Ag's filled d levels too high, so such a compound's gap is typically 0.6 to 1.1 eV too narrow, and can close."], "caution": "Some of these results are doubtful; see the notes after them.", "values": {"host_band_gap_eV": 2.04, "stable_charges": [1, 0, -1], "transition_levels": [{"charges": "+1/0", "above_valence_band_eV": 1.05, "below_conduction_band_eV": 0.99}, {"charges": "0/-1", "above_valence_band_eV": 1.65, "below_conduction_band_eV": 0.38}], "formation_energy_with_fermi_level_at_valence_band_top_eV": {"+1": 0.53, "0": 1.58, "-1": 3.23}, "formation_energy_with_fermi_level_in_mid_gap_eV": 1.55, "growth_for_these_energies": {"favours_the_defect": "most", "chemical_potentials_from_elements_at_0_K_eV": {"Mg": -2.34, "Cu": 0.0}, "in_equilibrium_with": ["elemental Cu", "solid MgS from the Materials Project", "solid V₃S₄ from the Materials Project"]}, "unpaired_electrons": {"+1": 0, "0": 1, "-1": 2}, "capture_of_a_carrier": {"charge_before": 0, "captures": "hole", "zero_phonon_line_eV": 1.05, "relaxation_energy_eV": 0.07, "mean_phonon_energy_meV": null, "huang_rhys_factor": null, "classical_barrier_to_nonradiative_capture_eV": null, "emission_peak_if_radiative_eV": 0.98, "emission_width_at_300_K_eV": 0.14}}, "structure": {"cell": {"a": 5.375}, "sites": [["Cu", "3c", 0, 0.5, 0.5], ["V", "1b", 0.5, 0.5, 0.5], ["S", "4e", 0.2632, 0.2632, 0.2632]], "relaxed_in": "r²SCAN", "starting_structure": "a measured one from the Crystallography Open Database"}, "ground_state": {"method": "r²SCAN", "program": "our DFT code", "energy_above_hull_meV_per_atom": 0, "magnetic_order": "none"}, "notes_on_the_results": {"notes": ["Aligned by the mean electrostatic potential, HSE06's valence-band top lies 0.58 eV below r²SCAN's, and its conduction-band bottom 0.26 eV above r²SCAN's, whose gap is 1.20 eV with the supercell's settings. Unless it is said below, a deep level stays put while those edges move, so its depth changes by that edge's shift.", "At a charge of +1, it has 4 S at 2.40 Å and 2 V at 2.82 Å, where Cu had 4 S at 2.29 Å and 2 V at 2.69 Å. At a charge of 0, with one unpaired electron and 80% of the atoms' spin on two V, it has 4 S at 2.39 Å and 2 V at 2.81 Å, where Cu had 4 S at 2.29 Å and 2 V at 2.69 Å. At a charge of −1, with two unpaired electrons and 83% of the atoms' spin on two V, it has 4 S at 2.40 Å and 2 V at 2.80 Å, where Cu had 4 S at 2.29 Å and 2 V at 2.69 Å.", "At a charge of 0 the defect can capture a hole from the valence-band top, which frees 1.05 eV. The atoms then move, by 0.6 amu^½ Å in mass-weighted distance, and give 0.07 eV to phonons, so the emission peaks at 0.98 eV. They relax too little within the cell for the phonons' energy to be told from noise, but by a classical estimate the band is 0.14 eV wide at half its height at 300 K. As it came, that energy is 41 meV, for a Huang–Rhys factor of 1.6, which is only for information. The two states' parabolas cross 3.7 eV up, which is the classical barrier to capture without light. Any error in HSE06's gap passes into these energies. With so little relaxation the barrier can't be told from noise either. In our tests in GaN, this method's emission peaks were 0.15 to 0.9 eV too low."]}, "run_times": {"this_property": ["Our DFT code, r²SCAN single point (8 atoms, 54 k-points): 7 s on 4 vCPUs (AMD EPYC).", "Our DFT code, HSE06 single point with band energies (8 atoms, 5×5×5 k-mesh, bands at 4 k-points): 64 s on 16 vCPUs (AMD EPYC).", "Our DFT code, r²SCAN single point with band energies (8 atoms, 128 k-points, bands at 4 k-points): 7 s on 4 vCPUs (AMD EPYC).", "Our DFT code, r²SCAN DFPT Γ-point phonons, permittivity and Born charges with their ground state (8 atoms, 5×5×5 k-mesh, further k-points of its own for the field's response): 19 s on 16 vCPUs (AMD EPYC).", "pydefect, finite-size charge corrections, 11 runs: 2 to 4 s each on 4 vCPUs, summing to 32 s.", "Its runs, timed or not, include those on the perfect crystal, and any on an element, but not those behind its hull of competing phases."]}}